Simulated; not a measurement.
{"property": "formation energy and charge levels of a defect in a 2D semiconductor or insulator", "host": "monolayer MoSe₂ (2H)", "formula": "MoSe2", "defect": "an adatom of Bi", "symbol": "Bi_ad", "series": ["Adatoms on monolayer MoSe₂, with what is put in changing", "Monolayers with Bi as an adatom, with the host changing"], "method": "Plane-wave PAW DFT in our DFT code, on a free-standing monolayer that repeats only in its plane, with no symmetry and no vibrations. r²SCAN+rVV10 made 102 rough relaxations in a cell of 48 sites at one k-point, from different sites, remade bonds, random moves and net spins, and from the lowest neutral shapes among 120 relaxations in the learned potential PET-MAD and in another. r²SCAN+rVV10 relaxed the lowest few at each charge in the main cell of 108 sites at Γ, and HSE06, which has no dispersion here, relaxed the lowest few of those, and each charge's shape at the next. r²SCAN+rVV10 also tried HSE06's lowest. rev-vdW-DF2 relaxed only r²SCAN+rVV10's lowest, or failing that HSE06's. Each of these three functionals has its own lattice, which is held. Forces were brought under 0.025 eV/Å. The charges from −2 to +2 were tried. The screened hybrid is a single point on HSE06's structure. It is r²SCAN with a share of exact exchange that follows the sheet's calculated screening, from 6% at short range to 100% at long range. Spin–orbit coupling is only in the values that name it, which are single points with any moment along the normal. Each listed charge's lowest state in the main cell was tested by our DFT code's search for lower electronic states. A charged cell is corrected to a lone defect by our own form of the dielectric-slab correction (after Komsa and others, Phys. Rev. X 4, 031044), with r²SCAN+rVV10's static polarisabilities and the far atoms' potentials. The large cell has 243 sites.", "lab_check_and_known_error": "This kind missed its lab check for levels, sites and ionisation energies, and passed it for the type of doping. The levels were measured by tunnelling in Mo and W dichalcogenides on substrates, while these sheets are free, and are themselves uncertain by 0.1 to 0.35 eV. With spin–orbit shifts added, HSE06's one-electron levels missed 21 measured depths by 0.30 eV on average (14% of the gap, against a mark of 10%), mostly by being shallower, and ordered 87% of clearly different pairs rightly. Its charge transition levels missed 12 by 0.29 eV (15%), the screened hybrid's by 0.27 (14%), and both ordered only 55% rightly. HSE06 had the measured type of doping in 24 of 26 cases, and the site, shape or spin in 10 of 14, some of them measured on thicker crystals, and two hosts' ionisation energies missed by 3% on average. Before doubtful measurements were set aside those were 25 of 29, 10 of 15 and, for three hosts, 6%. No formation energy was checked against a measurement. In r²SCAN+rVV10, and mostly in Mo and W dichalcogenides, a cell about twice as large moved formation energies and levels by 0.02 eV on average (under 1% of the mean energy or gap), though a shallow carrier's can move by 0.2. In that functional VASP repeated 49 formation energies to 0.02 eV on average (0.7% of their mean size), and 99 levels to under 0.01 eV (0.3% of the gap). In 59 cases from across this kind, a search with three times the starts found an HSE06 state that was over 0.1 eV lower (4% of a typical gap) at 10 of 195 charges, by up to 0.85 eV, though at none in a Mo or W dichalcogenide.", "definitions": "A defect counts as named while its guests stay near their sites and no other atom leaves its own by most of a bond. Other defects of the same atoms, such as swaps, weren't searched in full. Charge transition levels are thermodynamic, between the lowest shapes and spins found at each charge, and include the weakly screened energy of charging a sheet in vacuum. Of the band gaps, only the screened hybrid's and G₀W₀'s have that energy too, so a level just beyond another method's edge (a negative depth) can be inside a free sheet's gap. The screened hybrid's depths can be a few tenths of an eV too large, as its gap is mostly wider than G₀W₀'s and lacks spin–orbit coupling. A substrate or a dielectric would narrow the gap, and make donors and acceptors shallower. A carrier spreads over the cell if its mean weight on the outer half of the atoms is over 60% of that on all. A charge that is only such a carrier isn't counted, and a method that doesn't hold a charge has no value for its levels. A defect that is positive at mid-gap acts as a donor, and one that is negative as an acceptor, while a neutral one may still be a deep trap. There two charges are given where a level lies within 0.1 eV, and a neutral defect's spread carrier counts as given up. The screening length is 2π times the in-plane polarisability. One-electron levels are Kohn–Sham eigenvalues above that method's valence band, aligned by the far atoms with no charge correction. They're among the ten bands on either side of the last filled one, less those that spread over the cell. Without spin or spin–orbit coupling each holds two electrons. HSE06's solid reservoirs have r²SCAN+rVV10's cells, which are scaled to its own minimum unless they hold layers, chains or molecules. In a limit that is rich in one of the host's elements, the monolayer sets the other's, and no further compound is considered. A method in which the monolayer is unstable against its elements has no such limits. Heights count from the bent sheet, and nearest atoms are in Å from the defect's middle, with z along the normal. Moments are Hirshfeld's. A small v is a vacancy.", "notes": ["Bi_ad(+1) ended with other moments in r²SCAN+rVV10 with spin–orbit coupling than it started with.", "Bi_ad(0) has its shortest bond at 3.55 Å in r²SCAN+rVV10, which has dispersion, against HSE06's 3.82.", "Bi_ad(-1) has another spin within 0.05 eV in HSE06, so its spin is undecided.", "Bi_ad(-1) ended with other moments in r²SCAN+rVV10 with spin–orbit coupling than it started with.", "At the charge +2, HSE06 didn't hold a further hole at the defect.", "At the charge -2, HSE06 didn't hold a further electron at the defect."], "host_values": {"lattice_constants_Å": {"HSE06": [3.281], "r²SCAN+rVV10": [3.304], "rev-vdW-DF2": [3.304]}, "bonds_in_HSE06_Å": {"Mo–Se": [2.51]}, "band_gap_eV": {"HSE06": 1.98, "screened hybrid": 2.44, "r²SCAN+rVV10": 1.57, "rev-vdW-DF2": 1.49, "r²SCAN+rVV10 with spin–orbit coupling": 1.46, "G₀W₀ from r²SCAN, on HSE06's structure": 2.18}, "valence_band_from_the_vacuum_eV": {"HSE06": -5.72, "screened hybrid": -5.99, "r²SCAN+rVV10": -5.58, "rev-vdW-DF2": -5.53, "r²SCAN+rVV10 with spin–orbit coupling": -5.48}, "static_screening_length_in_r²SCAN+rVV10_Å": 49.5, "carriers_trapped_by_the_perfect_sheet": {"about": "In the same cells and methods, the sheet with no defect was searched for a pair of holes or of electrons that traps itself, from joined atoms and broken bonds, and in HSE06 for a single carrier, from a few distortions. A positive depth means that they are lower trapped than in the band, and a negative one that the state is metastable. No barrier to trapping was calculated, and none of this was checked against a measurement.", "states": [{"carriers": "an electron", "structure_in_HSE06": "No bond is made or broken. The largest moment is 0.53 μB, on Mo.", "transition": "(0/-1)", "below_the_conduction_band_eV": {"HSE06": -0.29, "screened hybrid": -0.07}}]}, "formation_energy_eV_per_formula_unit": {"HSE06": -2.31, "r²SCAN+rVV10": -2.05, "rev-vdW-DF2": -1.85}}, "formation_energy_when_neutral_eV": {"from solid Bi (R-3m)": {"HSE06": 2.23, "r²SCAN+rVV10": 2.21, "rev-vdW-DF2": 2.38, "r²SCAN+rVV10 in the large cell": 2.21}}, "energy_released_as_the_free_neutral_atom_joins_the_sheet_eV": {"HSE06": 0.07, "r²SCAN+rVV10": 0.33, "rev-vdW-DF2": 0.41, "r²SCAN+rVV10 in the large cell": 0.33}, "charge_with_the_Fermi_level_at_mid_gap": {"HSE06": "0", "screened hybrid": "0", "r²SCAN+rVV10": "0", "rev-vdW-DF2": "0"}, "charges_stable_within_the_gap": {"HSE06": [1, 0], "screened hybrid": [1, 0]}, "charge_transition_levels": [{"transition": "(+1/0)", "from_the_vacuum_eV": {"HSE06": -5.26, "screened hybrid": -5.31, "r²SCAN+rVV10": -5.27, "rev-vdW-DF2": -5.26, "r²SCAN+rVV10 with spin–orbit coupling": -5.27, "r²SCAN+rVV10 in the large cell": -5.25}, "above_the_valence_band_eV": {"HSE06": 0.47, "screened hybrid": 0.67, "r²SCAN+rVV10": 0.31, "rev-vdW-DF2": 0.27, "r²SCAN+rVV10 with spin–orbit coupling": 0.21, "r²SCAN+rVV10 in the large cell": 0.33}, "below_the_conduction_band_eV": {"HSE06": 1.51, "screened hybrid": 1.76, "r²SCAN+rVV10": 1.26, "rev-vdW-DF2": 1.22, "r²SCAN+rVV10 with spin–orbit coupling": 1.25, "r²SCAN+rVV10 in the large cell": 1.24}}, {"transition": "(0/-1)", "caution": "Some of these results are doubtful; see the notes after them.", "from_the_vacuum_eV": {"HSE06": -3.43, "screened hybrid": -3.5, "r²SCAN+rVV10": -3.63, "rev-vdW-DF2": -3.91, "r²SCAN+rVV10 with spin–orbit coupling": -3.62}, "above_the_valence_band_eV": {"HSE06": 2.29, "screened hybrid": 2.49, "r²SCAN+rVV10": 1.95, "rev-vdW-DF2": 1.63, "r²SCAN+rVV10 with spin–orbit coupling": 1.86}, "below_the_conduction_band_eV": {"HSE06": -0.31, "screened hybrid": -0.05, "r²SCAN+rVV10": -0.38, "rev-vdW-DF2": -0.13, "r²SCAN+rVV10 with spin–orbit coupling": -0.39}, "notes_on_the_results": {"caution": ["In HSE06 and the screened hybrid the perfect sheet's own level for trapped electrons is deeper than this one or within 0.2 eV of it, so in this step the defect holds them little better, if at all. At the charge -1 the carrier is lower when spread over the cell in HSE06, where a higher state that holds it is counted."]}}], "agreement_of_the_methods": "HSE06, r²SCAN+rVV10 and rev-vdW-DF2 agree on the sign of the formation energy from the elements, and span 0.17 eV, or 7% of the largest. HSE06, screened hybrid, r²SCAN+rVV10 and rev-vdW-DF2 agree on its charge at mid-gap. From the vacuum, the 4 functionals' (+1/0) levels span 0.05 eV, or 3% of HSE06's gap. From the vacuum, the 4 functionals' (0/-1) levels span 0.48 eV, or 24% of HSE06's gap.", "states": [{"charge": 1, "method": "HSE06", "net_spin_μB": 2, "structure": "One Bi lies 2.63 Å beyond the sheet's outer plane of atoms, in line with a site of Se along the normal, with 1 Se at 2.70 Å.", "largest_moments_μB": ["Bi 1.78"], "Bader_charges_e": ["Bi +0.57"], "one_electron_levels_in_the_gap_eV": {"HSE06": ["1.46: up, empty, 41% on Bi, 30% on Se, 29% on Mo", "1.16 (×2): down, empty, 70% on Bi, 16% on Se, 14% on Mo", "1.81: down, empty, 37% on Mo, 32% on Se, 31% on Bi"], "r²SCAN+rVV10 with spin–orbit coupling": ["0.37 (×2): empty", "1.34 (×2): empty"]}, "charge_correction_eV": 0.91, "nearest_atoms": ["Bi 0.00 0.00 4.29", "Se 0.01 0.01 1.59", "Se -3.30 0.01 1.67", "Se -1.64 -2.86 1.67", "Se -1.64 2.87 1.67", "Se 1.66 -2.86 1.67", "Se 1.66 2.87 1.67", "Se 3.32 0.01 1.67"]}, {"charge": 0, "method": "HSE06", "net_spin_μB": 3, "structure": "One Bi lies 3.31 Å beyond the sheet's outer plane of atoms, in a hollow, with 3 Se at 3.82 Å. No covalent bond's length joins the Bi to the sheet.", "largest_moments_μB": ["Bi 2.72"], "Bader_charges_e": ["Bi +0.07"], "one_electron_levels_in_the_gap_eV": {"HSE06": ["0.25: up, filled, 65% on Bi, 18% on Se, 16% on Mo"], "r²SCAN+rVV10 with spin–orbit coupling": ["0.08: filled", "0.75: filled"]}, "nearest_atoms": ["Bi 0.00 0.00 4.97", "Se 1.64 0.95 1.66", "Se 0.00 -1.90 1.66", "Se -1.65 0.95 1.66", "Se 3.28 -1.89 1.66", "Se 0.00 3.79 1.66", "Se -3.29 -1.89 1.66"], "next_states_found": [{"higher_by_eV": {"HSE06": 0.29}, "net_spin_μB": 1, "structure": "One Bi lies 2.60 Å beyond the sheet's outer plane of atoms, in line with a site of Se along the normal, with 1 Se at 2.64 Å."}]}, {"charge": -1, "method": "HSE06", "net_spin_μB": 2, "structure": "One Bi lies 2.80 Å beyond the sheet's outer plane of atoms, in a hollow, with 3 Se at 3.33 (×2) and 3.35 Å.", "largest_moments_μB": ["Bi 1.99"], "Bader_charges_e": ["Bi -0.08"], "one_electron_levels_in_the_gap_eV": {"HSE06": ["0.51 (×2): up, filled, 79% on Bi, 13% on Se, 8% on Mo", "1.12: up, filled, 54% on Bi, 23% on Mo, 23% on Se", "1.71: down, filled, 38% on Mo, 31% on Bi, 31% on Se"], "r²SCAN+rVV10 with spin–orbit coupling": ["0.59: filled", "1.17: filled", "1.42: filled"]}, "charge_correction_eV": 0.83, "nearest_atoms": ["Bi 0.00 0.00 4.47", "Se -1.61 0.94 1.70", "Se 0.02 -1.88 1.70", "Se 1.64 0.94 1.70", "Se -3.27 -1.90 1.66", "Se 0.02 3.79 1.66", "Se 3.30 -1.90 1.66"], "next_states_found": [{"higher_by_eV": {"HSE06": 0.01}, "net_spin_μB": 0, "structure": "One Bi lies 2.53 Å beyond the sheet's outer plane of atoms, in line with a site of Se along the normal, with 1 Se at 2.55 Å."}]}], "lowest_neutral_shapes_of_the_search": [{"method": "r²SCAN+rVV10, roughly, in the small cell", "above_the_lowest_eV": 0.0, "net_spin_μB": 3, "structure": "One Bi lies 2.98 Å beyond the sheet's outer plane of atoms, in a hollow, with 3 Se at 3.51, 3.53 and 3.55 Å."}, {"method": "r²SCAN+rVV10, roughly, in the small cell", "above_the_lowest_eV": 0.25, "net_spin_μB": 1, "structure": "One Bi lies 2.58 Å beyond the sheet's outer plane of atoms, in line with a site of Se along the normal, with 1 Se at 2.63 Å."}, {"method": "r²SCAN+rVV10, roughly, in the small cell", "above_the_lowest_eV": 0.41, "net_spin_μB": 1, "structure": "One Bi lies 2.70 Å beyond the sheet's outer plane of atoms, in a hollow, with 3 Se at 3.21, 3.33 and 3.36 Å."}], "run_times": ["r²SCAN+rVV10 single point in our DFT code (48 atoms): 16 s on 4 vCPUs (AMD EPYC).", "r²SCAN+rVV10 rough relaxations of the search, up to eight in turn, in our DFT code, 19 runs (49 atoms): 63 to 9,035 s each on 4 vCPUs (AMD EPYC, Intel Xeon).", "relaxations with a learned potential, and not DFT (49 atoms): 9 s on one shared H100.", "relaxations with the learned potential PET-MAD, and not DFT (49 atoms): 120 s on 16 vCPUs (AMD EPYC).", "r²SCAN+rVV10 single point in our DFT code, 5 runs (108 to 109 atoms): 37 to 114 s each on 16 vCPUs (AMD EPYC).", "r²SCAN+rVV10 relaxation in our DFT code, 10 runs (109 atoms): 86 to 306 s each on 16 vCPUs (AMD EPYC).", "HSE06 single point in our DFT code (108 atoms): 18 s on one H200.", "HSE06 relaxation in our DFT code, 6 runs (109 atoms): 12 to 30 s each on one H100.", "HSE06 relaxation in our DFT code, 4 runs (109 atoms): 17 to 41 s each on one H200.", "HSE06 relaxation in our DFT code (109 atoms): 1,730 s on 16 vCPUs (Intel Xeon).", "HSE06 search for a lower electronic state in our DFT code, 3 runs (109 atoms): 33 to 47 s each on one H200.", "r²SCAN+rVV10 search for a lower electronic state in our DFT code, 4 runs (109 atoms): 154 to 457 s each on 16 vCPUs (AMD EPYC).", "screened hybrid single point in our DFT code (108 atoms): 23 s on one H200.", "screened hybrid single point with a search for a lower electronic state in our DFT code (109 atoms): 88 s on one H100.", "rev-vdW-DF2 single point in our DFT code (108 atoms): 30 s on 16 vCPUs (AMD EPYC).", "rev-vdW-DF2 relaxation with a search for a lower electronic state in our DFT code, 3 runs (109 atoms): 156 to 179 s each on 16 vCPUs (AMD EPYC).", "r²SCAN+rVV10 spin–orbit single point in our DFT code (108 atoms): 14 s on one H200.", "r²SCAN+rVV10 spin–orbit single point with a search for a lower electronic state in our DFT code, 3 runs (109 atoms): 48 to 132 s each on one H100.", "r²SCAN+rVV10 single point in our DFT code (243 atoms): 17 s on one H200.", "r²SCAN+rVV10 relaxation in our DFT code, 2 runs (244 atoms): 32 to 59 s each on one H200.", "screened hybrid single point with a search for a lower electronic state in our DFT code, 2 runs (109 atoms): 99 to 120 s each on one H200.", "r²SCAN+rVV10 relaxation in our DFT code (244 atoms): 25 s on one H100.", "HSE06 search for a lower electronic state in our DFT code (109 atoms): 1,628 s on 32 vCPUs (AMD EPYC)."]}